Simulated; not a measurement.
{"title": "A matched pair for the selective deposition of HfO₂: Hf(NMe₂)₄, with SiMe₂(NMe₂)₂ as the inhibitor, on oxidised TiN and on HfO₂", "precursor": "Hf(NMe₂)₄ [tetrakis(dimethylamido)hafnium]", "inhibitor": "SiMe₂(NMe₂)₂ [bis(dimethylamino)dimethylsilane]", "co-reactant": "H₂O [water]", "series": ["Selective deposition: Hf(NMe₂)₄ [tetrakis(dimethylamido)hafnium], after SiMe₂(NMe₂)₂ [bis(dimethylamino)dimethylsilane], on two surfaces. The first is each member in turn, and the second is amorphous HfO₂ with 6.7 OH per nm²", "Selective deposition: Hf(NMe₂)₄ [tetrakis(dimethylamido)hafnium], after each inhibitor, on two surfaces. The first is TiN(111), with a full layer of O in the places of the next N, and H on one O in three, and the second is amorphous HfO₂ with 6.7 OH per nm²"], "method": "Plane-wave PAW DFT, on periodic slabs. Learned potentials quenched any glass and proposed the poses and paths, and r²SCAN+rVV10 refined the lowest, so it gives the structures, bond lengths and charges. The other functionals' energies are single points on those structures, with hybrids only where the slab has a gap. A lower pose or path may exist, and only a few sorts of first reaction were searched. On a layer those were up to three sorts at what is left of the surface, and one attack on the inhibitor.", "known_errors": "Such calculations failed our test of whether they predict a measured selectivity. A kinetic rule, which we fixed beforehand, turned their energies into a call of growth on one surface, on the other, or with no selectivity. It was right for 22 of 50 published cases (44%), where always saying “no selectivity” is right for 25. Of the 25 selective cases it got 6 and had 3 backwards, and it called 9 of the other 25 selective. Where all the functionals agreed it was right for 19 of 38. On 24 further cases it got 11, as does that same guess. This tests the slabs, the energies and that rule together, and says nothing of any one energy's accuracy. The simpler comparisons of rates that are given here weren't tested themselves, and neither they nor the methods' agreement should be read as a forecast of whether or where a film grows. Each surface is one small, ideal patch, which is taken to stay as it is. A rate is that of the most reactive site that was found, however scarce, so a face with few such sites can seem as reactive as one with many. Steps, grain boundaries, dirt, later reactions, the precursor's decomposition in the gas and the growth of nuclei are left out, so a ratio of first steps' rates isn't a film's selectivity. This method's transition states missed our check against measurements: r²SCAN+rVV10 put 18 of 19, mostly of small molecules on silicon and metals, lower against the gas than experiments do, and was off by 0.38 eV on average (76% of their mean size, or 3.7 decades in a rate at 250 °C), and rev-vdW-DF2 by 0.30 eV (59%). A second check judged r²SCAN+rVV10's mean errors by pass marks that we fixed beforehand. Its measurements are mostly of small molecules, and its desorptions mostly of weakly bound ones, near 200 K. The 55 free-energy barriers to desorption from metals were 22% off, mostly too high, which passes, but is no better than guessing one value for all (rev-vdW-DF2 was 30% off, mostly too low, and misses). Without Au and Ag r²SCAN+rVV10's error is 32%, which would miss. The 31 on bare oxides and graphite were 18% off, which passes (rev-vdW-DF2 was 29% off, and misses). The 20 prefactors of desorption were 1.5 decades off, mostly too high, which only just passes, but is no better than guessing one value for all. The 16 free-energy barriers to a first reaction on metals were 26% off, mostly too low, which misses (rev-vdW-DF2 was 26% off, mostly too low, and misses). The 14 free-energy barriers to a layer's decomposition on metals were 51% off, mostly too high, which misses, and is no better than guessing one value for all (rev-vdW-DF2 was 50% off, and misses). The worst was four times too high, in a perfect layer that left its fragments no free site, and 3 more layers gave no value. The 10 chances that a precursor reacts at a collision were 4.2 decades off, too high in 8, which misses, and is no better than guessing one value for all (rev-vdW-DF2 was 4.0 decades off, too high in 8, and misses). About half of those references are our estimates from the dose that saturates a face, whereas the calculation is for its best site. The 12 chances that H₂ or CH₄ reacts at a collision with a metal were 1.6 decades off, too high in 12, which passes (rev-vdW-DF2 was 1.0 decades off, too high in 10, and passes). The 43 full layers' densities were 27% off, which misses. On metals the outcome was right for 42 of 43 molecules that react on heating, and 18 of 27 that leave whole, which misses. Another 5 of its slowest cases hadn't ended. No rate was checked for a precursor of Mo, Ru or Hf, on a native oxide, or for any precursor on a layer. Our oxidised TiN ends in a closed, ordered layer, in which each O is bonded to three Ti, with no terminal OH or open Ti. In r²SCAN+rVV10 at 250 °C, eight inhibitors reacted 3 to 26 decades more slowly on it than on our amorphous TiO₂, so a real, disordered oxide on TiN may be far more reactive.", "definitions": "Energies are electronic ones, in eV, with no zero-point term. A binding energy, a top and a reaction energy count from the surface and the molecule apart, and are negative where they lie lower. A reaction's top is its highest saddle, or what stands in for one, and its products may lie higher still. Its barrier is that top above the whole molecule's bound state, as it's given. No barrier was searched between that state and the gas or a path's start, so the desorption barrier is taken as the binding's size. A reaction's values are those of the site where its path was followed, and its product may lie lower at another. A table of the fastest reaction's rates takes each method's own fastest at each temperature. But on a layer each reaction's way in from the gas was followed too, and gives the top where it's the harder step. A layer's loss counts from the intact layer, with any co-reactant apart. It's that of one of the better-held molecules, so a weaker one may go sooner, and the last ones later. A method that has no value for it is given r²SCAN+rVV10's in the fates. Those and the uptakes are a freshly dosed layer's, before any co-reactant. A star marks what is bound to the surface, and ·H a molecule or ligand that has taken up a hydrogen.", "rates": {"about": "Rates are by transition-state theory, from each named method's energies on r²SCAN+rVV10's structures, with a value for each temperature. The spread is the range of the methods' logarithms. rev-vdW-DF2 and optB88-vdW are close kin, so their agreement shows little. Gases are ideal, with their translation, rigid rotation, symmetry number and spin. Calculated vibrations are r²SCAN+rVV10's harmonic ones, of the whole molecule and of the surface's light atoms that it engages. A small imaginary one counts as real, and any under 50 cm⁻¹ is raised to that. Estimated vibrations come from a rule of ours, which turns a gas's rigid motions into soft vibrations and is fitted to calculated ones, so their prefactors are only typical ones. On 919 calculated states, most of them outside that fit, it misses the free energy's thermal part by 12% on average (about 13-fold in a rate at 280 °C), and by far more with bulky ligands, so it's shifted to match a like calculated state where there is one. For a bulky precursor that is bonded or reacting on an insulator's layer, that shift instead comes from fits of ours to how tightly its structure is held, made on about 4,000 calculated states. With each face left out in turn, they miss those states' thermal part by 5% on average (about threefold in a rate at 250 °C). They're less sure in the most crowded states, and at a top that is no saddle. Every site is taken to cover 0.2 nm², to match the calculated one, to ignore its neighbours and to trap each molecule that strikes it while it's empty. Desorption follows from that by detailed balance. “At once” marks a constant over kT/h, about 10¹³ s⁻¹, where this theory fails and no spread is given. A reaction's rate is how fast an unreacted site is converted for good, if that were its only reaction. A product can fall back until its by-product leaves, or until a further step uses it up, which is assumed to take a second. Only the time that a site spends unreacted is counted, so a rate can exceed that step's. A reaction with no barrier, whose product lies below the bound molecule, is taken straight from the gas, with no wait as that molecule, so its rate is an upper limit. A layer's group that leaves as a molecule counts as lost only once it's in the gas. The rate includes the wait for a molecule, so it can't exceed the collisions, and methods that all reach that limit may still differ on the barrier. Tunnelling, other conformers and a weakly bound molecule's free gliding are left out, so the spread isn't the whole error. These are single steps on an ideal face, and not rates of growth.", "celsius": [150, 250, 350], "pressures_Pa": {"precursor": 10, "inhibitor": 100, "co-reactant": 100}}, "surfaces": {"oxidised TiN": {"is": "TiN(111), with a full layer of O in the places of the next N, and H on one O in three", "note": "The full, ordered layer is an idealised ending.", "work_function_eV": {"r²SCAN+rVV10": 3.53}}, "HfO₂": {"is": "amorphous HfO₂ with 6.7 OH per nm²", "note": "This is one patch of 1.2 nm² of one glass, whose sites differ from each other and from other patches'.", "slab's_band_edges_from_the_vacuum_eV": {"r²SCAN+rVV10": {"highest_filled": -5.69, "lowest_empty": -1.4}, "HSE06-D3(BJ)": {"highest_filled": -6.39, "lowest_empty": -1.07}}}}, "precursor_on_the_clean_surfaces": {"oxidised TiN": {"cell": "0.93 nm², 112 atoms before the gas, 3×3 k-points and 540 eV", "doubts": ["Some of these results are doubtful; see the notes after them."], "whole_molecule": {"held_by": "no bond or hydrogen bond, going by distances", "shortest_distances_Å": {"its H to the face's H": 2.07}, "bader_charge_of_the_bound_molecule_e": 0.02, "binding_energy_eV": {"r²SCAN+rVV10": -0.66, "rev-vdW-DF2": -0.55, "optB88-vdW": -0.79, "spread": "0.24 eV (36%)"}, "vibrations": "calculated", "desorption": {"log10_rate_constant_per_second": {"r²SCAN+rVV10": [11.6, 12.9, "at once"], "rev-vdW-DF2": ["at once", "at once", "at once"], "optB88-vdW": [10.1, 11.7, 12.7]}}}, "fastest_reaction_by_r²SCAN+rVV10_at_250_C": {"equation": "O–H* + Hf(NMe₂)₄ → O–Hf(NMe₂)₃* + HNMe₂, with further changes of bonds", "doubts": ["Some of these results are doubtful; see the notes after them."], "sort": "exchange of its NMe₂ with the face's O–H", "desorption_barrier_of_the_by_product_eV": "The products lie under 0.1 eV higher apart than where the path ended, which may be a strained state.", "vibrations": "calculated", "notes_on_the_results": {"doubts": ["No barrier was found on the path to its product, so its rate is an upper limit.", "Bonds other than its own changed too, and the energies include that.", "On its path the molecule comes near its periodic image, so the values include that contact."]}}, "notes_on_the_results": {"doubts": ["The search for poses also met a reacted state (Hf(NMe₂)₄ → HfC₈H₂₄N₄(H₂)*, with what it took from the face in brackets) at about -3.7 eV in r²SCAN+rVV10, below the bound molecule and every product on the surface that is given. No path to it is given, so the molecule may be held more firmly than these values and rates suggest."]}}, "HfO₂": {"cell": "1.19 nm², 105 atoms before the gas, 1×1 k-points and 540 eV", "doubts": ["Some of these results are doubtful; see the notes after them."], "whole_molecule": {"held_by": "1 bond between its Hf and the face's O, 1 bond between its N and the face's Hf and 1 hydrogen bond between its N and the face's H", "shortest_distances_Å": {"its Hf to the face's O": 2.13, "its N to the face's Hf": 2.33, "its N to the face's H": 1.88}, "its_most_stretched_bond": "Hf–N, by 11%", "bader_charge_of_the_bound_molecule_e": 0.07, "binding_energy_eV": {"r²SCAN+rVV10": -2.19, "rev-vdW-DF2": -1.83, "optB88-vdW": -2.14, "HSE06-D3(BJ)": -2.18, "ωB97M-V": -2.24, "spread": "0.41 eV (19%)"}, "vibrations": "calculated", "desorption": {"log10_rate_constant_per_second": {"r²SCAN+rVV10": [-2.5, 2.2, 5.5], "rev-vdW-DF2": [1.7, 5.7, 8.3], "optB88-vdW": [-1.9, 2.7, 5.9], "HSE06-D3(BJ)": [-2.4, 2.3, 5.5], "ωB97M-V": [-3.2, 1.7, 5.0], "spread": [4.9, 4.0, 3.3]}}}, "fastest_reaction_by_r²SCAN+rVV10_at_250_C": {"equation": "O–H* + Hf(NMe₂)₄ → O–Hf(NMe₂)₃* + HNMe₂", "doubts": ["Some of these results are doubtful; see the notes after them."], "sort": "exchange of its NMe₂ with the face's O–H", "lengths_at_its_top_Å": {"O–H, parting": 1.1, "H–N, forming": 1.5, "Hf–O, forming": 2.56}, "desorption_barrier_of_the_by_product_eV": {"r²SCAN+rVV10": 1.08, "rev-vdW-DF2": 0.94, "optB88-vdW": 1.08, "HSE06-D3(BJ)": 0.92, "ωB97M-V": 1.17, "spread": "0.25 eV (23%)"}, "vibrations": "calculated and estimated", "notes_on_the_results": {"doubts": ["Another proposed path, which might be lower, came to nothing in DFT."]}}, "other_reactions": [{"equation": "Hf(NMe₂)₄ → HfC₈H₂₄N₄(H)*, with what it took from the face in brackets", "no_result": "DFT followed it, but its top, its product or its rate was unsound, so its values are left out. As calculated it wasn't clearly faster than those that are given, though it might be."}, {"equation": "Hf(NMe₂)₄ → Hf(NMe₂)₃* + NMe₂*", "no_result": "DFT followed it, but its top, its product or its rate was unsound, so its values are left out. As calculated it wasn't clearly faster than those that are given, though it might be."}], "notes_on_the_results": {"doubts": ["The face has rearranged under the bound molecule, in that 1 of its Hf–O bonds parted. The binding includes that, and no barrier to it was searched for."]}}}, "inhibitor_on_the_clean_surfaces": {"oxidised TiN": {"cell": "0.93 nm², 112 atoms before the gas, 3×3 k-points and 540 eV", "whole_molecule": {"held_by": "1 hydrogen bond between its N and the face's H", "shortest_distances_Å": {"its N to the face's H": 1.51}, "its_most_stretched_bond": "Si–N, by 4%", "bader_charge_of_the_bound_molecule_e": 0.13, "binding_energy_eV": {"r²SCAN+rVV10": -1.2, "rev-vdW-DF2": -1.08, "optB88-vdW": -1.32, "spread": "0.24 eV (20%)"}, "vibrations": "calculated", "desorption": {"log10_prefactor_per_second_at_250_C": 18.8, "log10_rate_constant_per_second": {"r²SCAN+rVV10": [5.3, 7.9, 9.6], "rev-vdW-DF2": [6.7, 9.0, 10.6], "optB88-vdW": [3.8, 6.7, 8.6], "spread": [2.9, 2.3, 2.0]}}}, "fastest_reaction_by_r²SCAN+rVV10_at_250_C": {"equation": "SiMe₂(NMe₂)₂ → SiC₆H₁₈N₂(H)*, with what it took from the face in brackets", "doubts": ["Some of these results are doubtful; see the notes after them."], "sort": "a reaction in which the face's O–H bond parts", "bader_charge_of_the_gas's_atoms_at_its_end_e": 0.29, "reaction_energy_eV": {"r²SCAN+rVV10": -1.24, "rev-vdW-DF2": -1.16, "optB88-vdW": -1.39, "spread": "0.23 eV (19%)"}, "vibrations": "calculated", "notes_on_the_results": {"doubts": ["No barrier was found on the path to its product. By r²SCAN+rVV10 at 250 °C its product mostly falls back, so its rate rests on the assumed further step, and would be higher if that is quicker."]}}, "other_reactions": [{"equation": "O–H* + SiMe₂(NMe₂)₂ → O–SiMe₂(NMe₂)* + HNMe₂", "doubts": ["Some of these results are doubtful; see the notes after them."], "r²SCAN+rVV10": {"reaction_energy_with_the_by_product_in_the_gas_eV": -1.04}, "notes_on_the_results": {"doubts": ["Its top is a constrained structure, and no saddle."]}}]}, "HfO₂": {"cell": "1.19 nm², 105 atoms before the gas, 1×1 k-points and 540 eV", "whole_molecule": {"held_by": "1 bond between its N and the face's Hf", "shortest_distances_Å": {"its N to the face's Hf": 2.64}, "its_most_stretched_bond": "Si–N, by 5%", "bader_charge_of_the_bound_molecule_e": 0.03, "binding_energy_eV": {"r²SCAN+rVV10": -1.23, "rev-vdW-DF2": -0.95, "optB88-vdW": -1.27, "HSE06-D3(BJ)": -1.35, "ωB97M-V": -1.39, "spread": "0.44 eV (36%)"}, "vibrations": "calculated", "desorption": {"log10_prefactor_per_second_at_250_C": 19.9, "log10_rate_constant_per_second": {"r²SCAN+rVV10": [6.8, 9.3, 11.0], "rev-vdW-DF2": [10.1, 12.0, "at once"], "optB88-vdW": [6.4, 9.0, 10.7], "HSE06-D3(BJ)": [5.3, 8.1, 10.0], "ωB97M-V": [5.0, 7.8, 9.7], "spread": [5.1, 4.2, null]}}}, "fastest_reaction_by_r²SCAN+rVV10_at_250_C": {"equation": "O–H* + SiMe₂(NMe₂)₂ → O–SiMe₂(NMe₂)* + HNMe₂", "sort": "exchange of its NMe₂ with the face's O–H", "lengths_at_its_top_Å": {"O–H, parting": 1.02, "H–N, forming": 1.61, "Si–O, forming": 2.42}, "reaction_energy_with_the_by_product_in_the_gas_eV": {"r²SCAN+rVV10": -1.39, "rev-vdW-DF2": -1.27, "optB88-vdW": -1.4, "HSE06-D3(BJ)": -1.47, "ωB97M-V": -1.35, "spread": "0.20 eV (14%)"}, "desorption_barrier_of_the_by_product_eV": {"r²SCAN+rVV10": 0.76, "rev-vdW-DF2": 0.74, "optB88-vdW": 0.87, "HSE06-D3(BJ)": 0.85, "ωB97M-V": 0.75, "spread": "0.13 eV (17%)"}, "vibrations": "calculated", "log10_prefactor_per_second_at_250_C": 11.0}, "other_reactions": [{"equation": "SiMe₂(NMe₂)₂ → SiMe₂(NMe₂)* + NMe₂*", "doubts": ["Some of these results are doubtful; see the notes after them."], "r²SCAN+rVV10": {"reaction_energy_eV": -0.83}, "notes_on_the_results": {"doubts": ["At 250 °C its product mostly falls back.", "Its reaction energy is that of a lower form of the product, to which no way was calculated."]}}]}}, "inhibitor_layers": {"oxidised TiN": {"form": "a layer of SiC₄H₁₂N from SiMe₂(NMe₂)₂, held by Si–O bonds, in place of some of the face's H (SiMe₂(NMe₂)₂ + H* → SiC₄H₁₂N* + C₂H₇N)", "doubts": ["Some of these results are doubtful; see the notes after them."], "molecules_in_the_cell": 3, "molecules_per_nm2": 1.8, "height_Å": 3.9, "bonds_to_the_face": {"Si–O": {"for_each_molecule": 1.0, "mean_Å": 1.66}}, "hydrogen_bonds": {"its N–H to the face's O": {"for_each_molecule": 0.7, "mean_Å": 1.42}}, "share_of_the_face_hidden_from_above": 0.78, "widest_opening_from_above_Å": 3.2, "widest_opening_with_one_missing_Å": 6.5, "face's_protons_left_in_the_cell": {"O–H": 2}, "energy_of_adding_the_first_eV": {"r²SCAN+rVV10": -1.94, "rev-vdW-DF2": -1.75, "optB88-vdW": -2.06, "spread": "0.31 eV (16%)"}, "notes_on_the_results": {"doubts": ["By r²SCAN+rVV10 this form wouldn't be taken up in 100 s at 100 Pa and then stay for a second, between 100 and 300 °C, so the layer may not form.", "A proton moved as the first molecule relaxed, so that its energy is that of SiC₄H₁₃N, and not quite its equation's."]}}, "HfO₂": {"form": "a layer of SiC₄H₁₂N from SiMe₂(NMe₂)₂, held by Si–O bonds, in place of some of the face's H (SiMe₂(NMe₂)₂ + H* → SiC₄H₁₂N* + C₂H₇N)", "molecules_in_the_cell": 2, "molecules_per_nm2": 1.7, "height_Å": 3.8, "bonds_to_the_face": {"Si–O": {"for_each_molecule": 1.0, "mean_Å": 1.63}}, "hydrogen_bonds": {"the face's O–H to its N": {"for_each_molecule": 1.0, "mean_Å": 1.73}}, "share_of_the_face_hidden_from_above": 0.65, "widest_opening_from_above_Å": 3.9, "widest_opening_with_one_missing_Å": 8.4, "face's_protons_left_in_the_cell": {"O–H": 6}, "energy_of_adding_the_first_eV": {"r²SCAN+rVV10": -1.39, "rev-vdW-DF2": -1.26, "optB88-vdW": -1.4, "HSE06-D3(BJ)": -1.47, "ωB97M-V": -1.35, "spread": "0.21 eV (15%)"}, "loss_by_heat": {"equation": "C₄H₁₂NOSi* + H* → C₄H₁₃NOSi", "note": "In r²SCAN+rVV10 its top is crossed far faster than this, and the rate is set by the escape of what leaves.", "reaction_energy_with_the_by_product_adsorbed_eV": {"r²SCAN+rVV10": 0.96, "rev-vdW-DF2": 1.02, "optB88-vdW": 0.99, "HSE06-D3(BJ)": 0.99, "ωB97M-V": 0.86, "spread": "0.16 eV (17%)"}, "reaction_energy_with_the_by_product_in_the_gas_eV": {"r²SCAN+rVV10": 2.64, "rev-vdW-DF2": 2.44, "optB88-vdW": 2.71, "HSE06-D3(BJ)": 2.67, "ωB97M-V": 2.68, "spread": "0.27 eV (10%)"}, "vibrations": "calculated", "log10_rate_per_molecule_per_second": {"r²SCAN+rVV10": [-11.4, -5.6, -1.7], "rev-vdW-DF2": [-9.0, -3.6, 0.0], "optB88-vdW": [-12.2, -6.2, -2.2], "HSE06-D3(BJ)": [-11.7, -5.9, -1.9], "ωB97M-V": [-11.9, -6.0, -2.0], "spread": [3.2, 2.6, 2.2]}}, "loss_by_H₂O": {"equation": "C₄H₁₂NOSi* + H₂O → C₄H₁₃NOSi + OH*", "note": "In r²SCAN+rVV10 its top is crossed far faster than this, and the rate is set by the escape of what leaves.", "reaction_energy_with_the_by_product_adsorbed_eV": {"r²SCAN+rVV10": -0.1, "rev-vdW-DF2": -0.01, "optB88-vdW": -0.12, "HSE06-D3(BJ)": -0.01, "ωB97M-V": -0.11, "spread": "0.11 eV (110%)"}, "reaction_energy_with_the_by_product_in_the_gas_eV": {"r²SCAN+rVV10": 0.99, "rev-vdW-DF2": 0.94, "optB88-vdW": 1.13, "HSE06-D3(BJ)": 1.14, "ωB97M-V": 1.01, "spread": "0.20 eV (20%)"}, "vibrations": "calculated", "log10_rate_per_molecule_per_second": {"r²SCAN+rVV10": [-3.0, -0.9, 0.6], "rev-vdW-DF2": [-2.5, -0.4, 0.9], "optB88-vdW": [-4.8, -2.3, -0.6], "HSE06-D3(BJ)": [-4.9, -2.4, -0.7], "ωB97M-V": [-3.3, -1.1, 0.4], "spread": [2.4, 2.0, 1.6]}}}}, "precursor_on_a_full_layer": {"oxidised TiN": "It wasn't calculated, since this layer isn't shown to stay at any of these temperatures, by any of the methods.", "HfO₂": {"cell": "1.19 nm², with 139 atoms in the slab and its layer, 1×1 k-points and a cutoff of 540 eV", "not_searched": ["The clean face's reaction Hf(NMe₂)₄ → Hf(NMe₂)₃* + NMe₂* wasn't searched here."], "whole_molecule": {"held_by": "no bond or hydrogen bond, going by distances", "shortest_distances_Å": {"its Hf to an inhibitor's H": 3.09}, "height_of_its_Hf_above_the_undisturbed_layer's_highest_heavy_atom_Å": 0.4, "bader_charge_of_the_bound_molecule_e": 0.01, "binding_energy_eV": {"r²SCAN+rVV10": -0.91, "rev-vdW-DF2": -0.74, "optB88-vdW": -1.16, "HSE06-D3(BJ)": -1.03, "ωB97M-V": -1.04, "spread": "0.42 eV (46%)"}, "vibrations": "estimated", "desorption": {"log10_prefactor_per_second_at_250_C": 19.1, "log10_rate_constant_per_second": {"r²SCAN+rVV10": [9.6, 11.4, 12.7], "rev-vdW-DF2": [11.6, 13.0, "at once"], "optB88-vdW": [6.6, 9.0, 10.6], "HSE06-D3(BJ)": [8.2, 10.3, 11.7], "ωB97M-V": [8.0, 10.1, 11.6], "spread": [5.0, 4.0, null]}}}, "other_reactions": [{"equation": "Hf(NMe₂)₄ → HfC₈H₂₄N₄(H)*, with what it took from the face in brackets", "doubts": ["Some of these results are doubtful; see the notes after them."], "notes_on_the_results": {"doubts": ["At 250 °C its product mostly falls back.", "Its product has a HfC₈H₂₅N₄ with no bond to the face or the layer. Whether that would stay wasn't calculated."]}}, {"equation": "O–[C₄H₁₂NSi]* + Hf(NMe₂)₄ → O–Hf(NMe₂)₃* + [C₄H₁₂NSi]NMe₂, where the inhibitor's group is in square brackets", "doubts": ["Some of these results are doubtful; see the notes after them."], "r²SCAN+rVV10": {"reaction_energy_with_the_by_product_in_the_gas_eV": -0.34}, "notes_on_the_results": {"doubts": ["Its saddle wasn't followed down to the reactants and the products.", "Other bonds changed too, or an inhibitor was pushed up, and the energies include that."]}}]}}, "precursor_on_a_layer_with_one_molecule_missing": {"oxidised TiN": "It wasn't calculated, since this layer isn't shown to stay at any of these temperatures, by any of the methods.", "HfO₂": {"cell": "1.19 nm², with 122 atoms in the slab and its layer, 1×1 k-points and a cutoff of 540 eV", "not_searched": ["The clean face's reaction Hf(NMe₂)₄ → Hf(NMe₂)₃* + NMe₂* wasn't searched here."], "whole_molecule": {"held_by": "hydrogen bonding of its N to the face's H", "shortest_distances_Å": {"its N to the face's H": 1.82}, "height_of_its_Hf_above_the_undisturbed_layer's_highest_heavy_atom_Å": -1.7, "bader_charge_of_the_bound_molecule_e": 0.08, "binding_energy_eV": {"r²SCAN+rVV10": -1.45, "rev-vdW-DF2": -1.22, "optB88-vdW": -1.71, "HSE06-D3(BJ)": -1.71, "ωB97M-V": -1.49, "spread": "0.49 eV (34%)"}, "vibrations": "estimated", "desorption": {"log10_prefactor_per_second_at_250_C": 19.1, "log10_rate_constant_per_second": {"r²SCAN+rVV10": [3.1, 6.2, 8.2], "rev-vdW-DF2": [5.9, 8.4, 10.1], "optB88-vdW": [0.1, 3.7, 6.2], "HSE06-D3(BJ)": [0.0, 3.7, 6.1], "ωB97M-V": [2.7, 5.8, 7.9], "spread": [5.9, 4.7, 4.0]}}}, "fastest_reaction_by_r²SCAN+rVV10_at_250_C": {"equation": "O–H* + Hf(NMe₂)₄ → O–Hf(NMe₂)₃* + HNMe₂", "doubts": ["Some of these results are doubtful; see the notes after them."], "sort": "exchange of its NMe₂ with the face's O–H", "lengths_at_its_top_Å": {"O–H, parting": 1.16, "H–N, forming": 1.38, "Hf–O, forming": 2.03}, "reaction_energy_with_the_by_product_in_the_gas_eV": {"r²SCAN+rVV10": -1.95, "rev-vdW-DF2": -1.66, "optB88-vdW": -2.05, "HSE06-D3(BJ)": -2.17, "ωB97M-V": -2.04, "spread": "0.51 eV (26%)"}, "vibrations": "estimated", "log10_prefactor_per_second_at_250_C": 8.1, "notes_on_the_results": {"doubts": ["Other bonds changed too, or an inhibitor was pushed up, and the energies include that."]}}, "other_reactions": [{"equation": "Hf(NMe₂)₄ → HfC₈H₂₄N₄(H)*, with what it took from the face in brackets, where the product has changes beyond this equation (1 more N–H bond formed with the surface's H)", "doubts": ["Some of these results are doubtful; see the notes after them."], "r²SCAN+rVV10": {"reaction_energy_eV": -3.18}, "notes_on_the_results": {"doubts": ["Other bonds changed too, or an inhibitor was pushed up, and the energies include that."]}}, {"doubts": ["Its top is a structure with a sum of its reacting bonds' lengths held where, in DFT's own scan along that, the force on its spring changed sign.", "Some of these results are doubtful; see the notes after them."], "r²SCAN+rVV10": {"reaction_energy_with_the_by_product_in_the_gas_eV": -0.28}, "notes_on_the_results": {"doubts": ["Its top is a constrained structure, and no saddle.", "Other bonds changed too, or an inhibitor was pushed up, and the energies include that."]}}, {"equation": "Hf(NMe₂)₄ → its products* (H–N formed)", "doubts": ["Some of these results are doubtful; see the notes after them."], "r²SCAN+rVV10": {"reaction_energy_eV": -2.06}, "notes_on_the_results": {"doubts": ["No barrier was found.", "At 250 °C its product mostly falls back.", "That nothing hinders its way from the gas is the learned potential's finding alone.", "Other bonds changed too, or an inhibitor was pushed up, and the energies include that."]}}]}}, "comparison": {"about": "These are calculated steps on ideal slabs, and no forecast of whether or where a film grows, even where the methods agree. A rule that we built on such steps called 22 of 50 published cases of selective deposition rightly (44%), where always saying “no selectivity” gets 25. What follows comes from the same states as the rates above. The precursor's uptake is how often an empty site gains it for at least a second. Where the bound molecule stays that long, every collision is assumed to count, less any that a calculated saddle before that state turns back. Otherwise it's the collisions times the chance of its likeliest reaction that leaves its central atom there. It has a range where a product can fall back or carry that atom off, or where the whole molecule, if it ignored its neighbours, would fill most sites but leaves within a second, as the further step that uses that state up takes a second or no time. Where r²SCAN+rVV10 has a by-product leave within that second, its calculated exit is the further step, and gives no range. By our own criterion the inhibitor stays where a lone molecule takes the layer's form within 100 s at 100 Pa, and then can't return to the gas within a second. A form that loses an H to a metal, or an acidic one to a bare metallic nitride's N or a metal's adsorbed O (whose hop to the metal is assumed), stays instead unless it's over 0.2 eV uphill in free energy, with that H adsorbed or gone as H₂ at 0.1 Pa, and always where we lack the H's energy. The layer is then taken to be complete, unless heat removes one of its molecules, or takes one over the top of a scission on a metal (other than a β hydrogen's), within a second, which may only thin it, and the precursor then has no rate. Nor has it where a form that wouldn't last crosses such a top, or loses one of two fragments other than H, sooner than it returns to the gas. Otherwise, where no form stays the surface is taken to be clean, though a few molecules may still break there, and where only another form does, whose layer wasn't calculated, the precursor has no rate. A layer is full by our own cut-off on what a further molecule gains, and a missing molecule's site is as it was before the inhibitor came. Further bonds, cross-links and reactions of a molecule's leftover ligands are left out, and only a few sorts of loss were searched. A form that has given off a by-product is assumed not to return, though on a hydroxylated oxide it might, by taking a neighbouring OH's proton.", "the_inhibitor's_fate": {"oxidised TiN": {"r²SCAN+rVV10": ["doesn't stay by the paths that were found", "doesn't stay by the paths that were found", "doesn't stay by the paths that were found"], "rev-vdW-DF2": ["doesn't stay by the paths that were found", "doesn't stay by the paths that were found", "doesn't stay by the paths that were found"], "optB88-vdW": ["doesn't stay by the paths that were found", "doesn't stay by the paths that were found", "doesn't stay by the paths that were found"]}, "HfO₂": {"r²SCAN+rVV10": ["stays", "stays", "stays"], "rev-vdW-DF2": ["stays", "stays", "stays"], "optB88-vdW": ["stays", "stays", "stays"], "HSE06-D3(BJ)": ["stays", "stays", "stays"], "ωB97M-V": ["stays", "stays", "stays"]}}, "log10_of_the_precursor's_uptake_on_oxidised TiN_over_that_on_HfO₂": {"without the inhibitor": {"r²SCAN+rVV10": [0.0, 0.0, 0.0], "rev-vdW-DF2": [0.0, 0.0, 0.2], "optB88-vdW": [0.0, 0.0, 0.0], "spread": [0.0, 0.0, 0.2]}}, "at_250_C": {"the inhibitor": "By r²SCAN+rVV10, on oxidised TiN the inhibitor doesn't stay by the paths that were found, and on HfO₂ it stays. On oxidised TiN the inhibitor would react in about 10^4.4 s, so a longer dose or a slightly lower barrier would leave some of it. On oxidised TiN the inhibitor's own barrier is rough, as its top is no saddle. On oxidised TiN that is the result of our closed, ordered layer of O, and a disordered oxide may well take the inhibitor up. On HfO₂ H₂O removes a better-held molecule of the layer in about 10^1 s (C₄H₁₂NOSi* + H₂O → C₄H₁₃NOSi + OH*, +1.0 eV). What that leaves can differ from the calculated gap. On HfO₂ one more molecule would still lower the free energy, by about 0.7 eV, so a real layer may be denser, and may block better. On HfO₂ each of its molecules keeps a reactive group on its Si, whose further reactions are left out. The film's own surface is like HfO₂, so in this model further doses of the inhibitor would fare on the film as they do there.", "without the inhibitor": "By r²SCAN+rVV10, on oxidised TiN the precursor is taken up by reacting (O–H* + Hf(NMe₂)₄ → O–Hf(NMe₂)₃* + HNMe₂, with further changes of bonds), at about 10^4 s⁻¹. On oxidised TiN DFT didn't search for a barrier on the way to that path's start, so the rate may be too high. On HfO₂ the precursor is taken up by reacting (O–H* + Hf(NMe₂)₄ → O–Hf(NMe₂)₃* + HNMe₂), at about 10^4 s⁻¹. Its calculated uptake is within tenfold on the two by all 3 methods. It's over 1 s⁻¹ on both by all 3 methods."}}, "run_times": {"about": "Measured hours of all the calculations that this pair draws on, most of which other records share. A card is a GPU.", "programs": ["dft", "dft", "PET-MAD-S 1.6.0", "dft-python", "simple-dftd3 1.7"], "r²SCAN+rVV10": {"core_hours": 1407.43}, "rev-vdW-DF2": {"core_hours": 95.53}, "optB88-vdW": {"core_hours": 89.24}, "HSE06-D3(BJ)": {"core_hours": 99.77, "card_hours": 0.29}, "ωB97M-V": {"core_hours": 176.34, "card_hours": 0.7}, "searches, and other runs": {"core_hours": 613.25, "card_hours": 0.33}}}